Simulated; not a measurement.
{"title": "On α-AlF₃(01-12) at its fivefold site, one Al atom takes 3 CH₃ in exchange for the surface's halide", "sort": "ligand exchange", "process": "A model of a step in thermal atomic layer etching. Materials and reagents are varied systematically, so this pair needn't be a known or workable etch.", "surface": "α-AlF₃(01-12) at its fivefold site. The reacting atom is one of the top Al atoms, chosen for its low coordination. It starts with 5 F as neighbours, of which no F is terminal.", "notation": "Each energy is that of its equation's right side less the left, so it's negative where energy is released. What isn't in square brackets is a gas.", "series": [{"series": "On fluorides and fluorinated surfaces, a metal atom takes 3 CH₃ in exchange for the surface's halide", "what_changes": "the surface", "here": "α-AlF₃(01-12) at its fivefold site"}, {"series": "On surfaces of AlF₃, a metal atom takes 3 CH₃ in exchange for the surface's halide", "what_changes": "the face or the site", "here": "α-AlF₃(01-12) at its fivefold site"}, {"series": "On the fivefold site of the (01-12) face of a trifluoride of corner-sharing octahedra, a metal atom takes 3 CH₃ in exchange for the surface's halide", "what_changes": "the compound", "here": "AlF₃"}, {"series": "On α-AlF₃(01-12) at its fivefold site, one Al atom takes 3 of an anionic ligand in exchange for the surface's halide", "what_changes": "the ligand", "here": "CH₃"}, {"series": "On α-AlF₃(01-12) at its fivefold site, one Al atom takes one CH₃ after another", "what_changes": "their number", "here": 3}, {"series": "On fluorides and fluorinated surfaces, a metal atom takes as many CH₃ as its valence", "what_changes": "the surface", "here": "α-AlF₃(01-12) at its fivefold site"}], "method": {"slab": "The slab was cut from the crystal, at r²SCAN+rVV10's lattice, as a stoichiometric and nonpolar one whose ending the learned potential PET-MAD chose. Both its sides were relaxed in r²SCAN+rVV10 before its lowest atoms were held. For this record DFT relaxed all but the 56 held atoms of the slab's 192 (Al₄₈F₁₄₄), in a periodic cell of 13.87 by 13.87 Å at 88° (1.92 nm²) that is 30 Å high.", "dft": "Plane-wave PAW DFT in our DFT code, with a cutoff of 570 eV (around which the plane waves fade out), the Γ point alone, Gaussian smearing of 0.02 eV and a dipole correction. Each gas is one molecule in a box, at the same cutoff. Structures were converged on r²SCAN+rVV10's own forces, to 0.03 eV/Å unless a doubt says otherwise, by our optimiser, in which a learned potential only chooses the next point. Each energy is then a single point with a search for lower electronic states, magnetic ones included. The values in HSE06-D3(BJ), rev-vdW-DF2, RPBE and ωB97M-V are such single points on r²SCAN+rVV10's structures, and not those methods' own minima or saddles. RPBE has no dispersion term, so can put a state that dispersion binds, as it does a large adsorbed molecule, far too high.", "search": "Each changed surface was searched with the potential PET-MAD-S 1.6, learned from r²SCAN without spin, with D3(BJ) added, in 432 to 576 relaxations from random starts, short hot dynamics, ligands placed anew and hops of anions. Only forms in which every ligand is whole and bonded to the reacting atom, and no other metal atom has moved by over 1.6 Å, were counted. Those counts include a deeper search, from new starts and with more moves of anions, for the surface with 2 CH₃ on its Al atom and 2 F fewer, the surface with 3 CH₃ on its Al atom and 3 F fewer and the surface without its Al atom and 3 F. The vacancy was also searched without the limit on moves. More starts were then made from these states' forms and their relatives' (with other ligands, or more or fewer, on this slab or a like one), and most were first relaxed and ranked with a second learned potential. Such a start led DFT to the given form of [the surface without its Al atom and 3 F, with its other metal atoms free to change sites]. This record's counts and times leave out that ranking, and the starts that weren't kept. Molecules' shapes and spins were searched with the learned potential OrbMol-v2. DFT relaxed the lowest one or few of each, and its own lowest is given. A lower form may exist.", "crystal": "The bulk crystal is AlF₃ in the space group R-3c, relaxed in r²SCAN+rVV10, with a 5×5×5 mesh of k-points."}, "known_errors": ["This sort missed our check against the temperatures at which chlorosilanes and TiCl₄ begin to etch fluoride powders, which tests only an order. Over 17 cases, the energy of an atom's whole removal from one flat face in r²SCAN+rVV10 put 28 of 38 like pairs (74%) in the measured order, where the mark was 75% and chance gives 50%. Those cases rest on seven slabs, and no other ligand or sort of surface was tested.", "A search with twice the effort and another seed led DFT to a form of one of the changed surfaces over 0.1 eV lower in 11 of 46 repeated cases (by up to 1.33 eV). Those repeats were made without any deeper search. On halides, slabs with 1.5 to 2.1 times the atoms changed 12 cases' energies by 0.076 eV on average (2.1% of their mean size), and by at most 0.22. VASP, on the same structures and where it found the same total moments, changed 26 cases' energies by 0.035 eV on average (1.3% of their mean size), and by at most 0.18. A finer k-mesh changed 24 cases' energies by 0.007 eV on average (0.2% of their mean size), and by at most 0.08.", "With two or more ligands on the atom, one search alone can miss a far lower form. ", "Molecules and crystals passed our check of the changes between like cases, against measured or tabulated enthalpies, which include the vibrations that these energies lack. r²SCAN+rVV10's mean errors, with their shares of the enthalpies' mean size, were 0.17 eV (5%) for 19 sublimations of halides, 0.10 eV (9%) for 13 gaseous dimers and adducts, 0.31 eV (33%) for 9 gas reactions that each exchange two to four F for Cl (half of it from InF₃ alone) and 0.33 eV (35%) for 4 reactions that form gaseous acetylacetonates. In the first two groups its values mostly lie above the enthalpies. On r²SCAN+rVV10's structures the four shares were 4, 8, 50 and 52% in HSE06-D3(BJ); 11, 10, 39 and 46% in rev-vdW-DF2; 43, 42, 41 and 53% in RPBE; 4, 5, 35 and 24% in ωB97M-V.", "Energies are electronic ones, extrapolated to no smearing, with no zero-point, thermal or entropy terms and no spin–orbit coupling. They hold for this slab and coverage, and the slab's size wasn't varied for this case.", "These are differences between minima. No barrier was calculated, nor any decomposition of the ligands, and each gas is the one written molecule, though some would condense or form larger ones."], "values": [{"quantity": "energy to take up the last ligand from its acid", "definition": "[the surface with 2 CH₃ on its Al atom and 2 F fewer] + CH₄ → [the surface with 3 CH₃ on its Al atom and 3 F fewer] + HF", "eV": {"r²SCAN+rVV10": 3.05, "HSE06-D3(BJ)": 2.8, "rev-vdW-DF2": 2.8, "RPBE": 2.57, "ωB97M-V": 3.02}, "agreement": "The 4 methods with dispersion agree on the sign, and span 0.25 eV, or 8% of r²SCAN+rVV10's value. RPBE, without dispersion, has the same sign as r²SCAN+rVV10."}, {"quantity": "energy for the atom to leave with its ligands", "definition": "[the surface with 3 CH₃ on its Al atom and 3 F fewer] → [the surface without its Al atom and 3 F] + Al(CH₃)₃", "eV": {"r²SCAN+rVV10": 2.45, "HSE06-D3(BJ)": 2.23, "rev-vdW-DF2": 1.94, "RPBE": 0.51, "ωB97M-V": 2.29}, "agreement": "The 4 methods with dispersion agree on the sign, and span 0.51 eV, or 21% of r²SCAN+rVV10's value. RPBE, without dispersion, has the same sign as r²SCAN+rVV10."}, {"quantity": "energy for the atom to leave as its plain halide", "definition": "[the starting surface] → [the surface without its Al atom and 3 F] + AlF₃", "eV": {"r²SCAN+rVV10": 5.7, "HSE06-D3(BJ)": 5.23, "rev-vdW-DF2": 4.76, "RPBE": 3.24, "ωB97M-V": 5.46}, "agreement": "The 4 methods with dispersion agree on the sign, and span 0.94 eV, or 16% of r²SCAN+rVV10's value. RPBE, without dispersion, has the same sign as r²SCAN+rVV10."}, {"quantity": "energy of the whole removal from this site", "definition": "[the starting surface] + 3 CH₄ → [the surface without its Al atom and 3 F] + Al(CH₃)₃ + 3 HF", "eV": {"r²SCAN+rVV10": 11.67, "HSE06-D3(BJ)": 10.81, "rev-vdW-DF2": 10.49, "RPBE": 8.84, "ωB97M-V": 11.25}, "agreement": "The 4 methods with dispersion agree on the sign, and span 1.18 eV, or 10% of r²SCAN+rVV10's value. RPBE, without dispersion, has the same sign as r²SCAN+rVV10."}, {"quantity": "energy of the vacancy's healing", "definition": "[the surface without its Al atom and 3 F] → [the surface without its Al atom and 3 F, with its other metal atoms free to change sites]", "eV": {"r²SCAN+rVV10": -0.71, "HSE06-D3(BJ)": -0.54, "rev-vdW-DF2": -0.72, "RPBE": -0.78, "ωB97M-V": -0.74}, "agreement": "The 4 methods with dispersion agree on the sign, and span 0.20 eV, or 28% of r²SCAN+rVV10's value. RPBE, without dispersion, has the same sign as r²SCAN+rVV10."}, {"quantity": "energy of the whole removal from the bulk crystal", "definition": "[one Al atom's share of the bulk crystal] + 3 CH₄ → Al(CH₃)₃ + 3 HF", "eV": {"r²SCAN+rVV10": 9.4, "HSE06-D3(BJ)": 8.71, "rev-vdW-DF2": 8.56, "RPBE": 7.42, "ωB97M-V": 9.04}, "agreement": "The 4 methods with dispersion agree on the sign, and span 0.84 eV, or 9% of r²SCAN+rVV10's value. RPBE, without dispersion, has the same sign as r²SCAN+rVV10."}, {"quantity": "dimerisation energy of the product", "definition": "2 Al(CH₃)₃ → (Al(CH₃)₃)₂", "eV": {"r²SCAN+rVV10": -1.12, "HSE06-D3(BJ)": -1.05, "rev-vdW-DF2": -0.88, "RPBE": -0.45, "ωB97M-V": -0.97}, "agreement": "The 4 methods with dispersion agree on the sign, and span 0.24 eV, or 21% of r²SCAN+rVV10's value. RPBE, without dispersion, has the same sign as r²SCAN+rVV10."}, {"quantity": "energy to take up the last ligand from another reagent", "definition": "[the surface with 2 CH₃ on its Al atom and 2 F fewer] + Al(CH₃)₃ → [the surface with 3 CH₃ on its Al atom and 3 F fewer] + AlF(CH₃)₂", "eV": {"r²SCAN+rVV10": 0.88, "HSE06-D3(BJ)": 0.76, "rev-vdW-DF2": 0.69, "RPBE": 0.51, "ωB97M-V": 0.9}, "agreement": "The 4 methods with dispersion agree on the sign, and span 0.21 eV, or 24% of r²SCAN+rVV10's value. RPBE, without dispersion, has the same sign as r²SCAN+rVV10."}, {"quantity": "energy of the whole removal from this site by that reagent", "definition": "[the starting surface] + 2 Al(CH₃)₃ → [the surface without its Al atom and 3 F] + 3 AlF(CH₃)₂", "eV": {"r²SCAN+rVV10": 5.16, "HSE06-D3(BJ)": 4.69, "rev-vdW-DF2": 4.18, "RPBE": 2.66, "ωB97M-V": 4.9}, "agreement": "The 4 methods with dispersion agree on the sign, and span 0.98 eV, or 19% of r²SCAN+rVV10's value. RPBE, without dispersion, has the same sign as r²SCAN+rVV10."}], "notes": ["In the search for the surface with 2 CH₃ on its Al atom and 2 F fewer, the learned potential met a form 2.11 eV below its own lowest, in which a ligand broke up or bonded to another atom than a metal's, and which DFT didn't calculate. That potential is unreliable where electrons pass to such a metal: it put a hydride on ZrF₄ 2.2 eV lower with its H moved to an F, which in r²SCAN+rVV10 is 2.7 eV higher.", "With 2 CH₃, a form with a ligand on a neighbouring atom may lie lower.", "With 2 CH₃, a ligand is mainly bonded to a neighbouring Al atom.", "In the search for the surface with 3 CH₃ on its Al atom and 3 F fewer, the learned potential met a form 1.72 eV below its own lowest, in which a ligand was no longer bonded to the reacting atom, and which DFT didn't calculate. That form was passed over, so the state may be metastable.", "With 3 CH₃, the Al atom has moved 3.7 Å from its site, and is already partly removed.", "The energies of leaving and removal are to the vacancy at the atom's own site. Adding the energy of healing gives them once its neighbours have moved."], "states": {"about": "All of these are r²SCAN+rVV10's, unless a key names another method. An atom's number is its place in the cell, and a bonded neighbour is any atom within about 1.3 times the sum of the covalent radii. A slab's gap and edges are those of the whole thin slab at its k-points, surface states and underside included, so they aren't the material's own. Where a molecule has no bound empty level, its LUMO is a state of its box. The dipole is the whole cell's, and is positive where its positive end is on top. Numbers differ from state to state. Positions are those of the reacting atom, its ligands and their bonded neighbours, or of the atoms around a vacancy, with the vacuum along +z.", "each": [{"state": "the starting surface", "formula": "Al₄₈F₁₄₄", "bonded_neighbours_Å": {"Al16": "F102 1.73, F103 1.75, F101 1.76, F100 1.76, F104 1.76"}, "bonds_that_tie_it_to_the_surface_Å": {"Al16": [1.73, 1.75, 1.76, 1.76, 1.76]}, "bader_charges_e": {"Al16": 2.66}, "gap_eV": {"r²SCAN+rVV10": 6.76, "HSE06-D3(BJ)": 8.2}, "band_edges_from_the_vacuum_eV": {"r²SCAN+rVV10": {"highest_filled": -10.18, "lowest_empty": -3.42}, "HSE06-D3(BJ)": {"highest_filled": -11.37, "lowest_empty": -3.17}}, "dipole_e_Å": 0.0, "positions_Å": "Al16 10.92 3.88 14.53; F100 12.66 4.09 14.42; F101 10.80 5.52 15.13; F102 10.51 4.20 12.88; F103 9.29 3.56 15.10; F104 11.20 2.14 14.41"}, {"state": "the surface with 2 CH₃ on its Al atom and 2 F fewer", "formula": "Al₄₈C₂H₆F₁₄₂", "other_starts_relaxed_by_dft_lie_higher_by_eV": [0.29, 0.43, 0.44], "bonded_neighbours_Å": {"Al16": "F100 1.75, F102 1.81, F99 1.83, C195 1.92, C191 2.45, H192 2.01"}, "bonds_that_tie_it_to_the_surface_Å": {"Al16": [1.75, 1.81, 1.83]}, "ligands'_bonds_to_metal_atoms_Å": ["CH₃: C191–Al16 2.45, C191–Al18 1.92", "CH₃: C195–Al16 1.92"], "rise_from_its_starting_place_Å": 1.19, "bader_charges_e": {"Al16": 2.54, "C191": -0.76, "C195": -0.77, "sum over the ligands": -1.46}, "gap_eV": {"r²SCAN+rVV10": 4.95, "HSE06-D3(BJ)": 5.89}, "dipole_e_Å": 0.66}, {"state": "the surface with 3 CH₃ on its Al atom and 3 F fewer", "formula": "Al₄₈C₃H₉F₁₄₁", "other_starts_relaxed_by_dft_lie_higher_by_eV": [0.0, 0.36, 0.46, 0.46, 0.63, 0.69], "bonded_neighbours_Å": {"Al16": "F175 1.78, C194 1.92, C198 2.03, C190 2.06"}, "bonds_that_tie_it_to_the_surface_Å": {"Al16": [1.78]}, "ligands'_bonds_to_metal_atoms_Å": ["CH₃: C190–Al15 2.30, C190–Al16 2.06", "CH₃: C194–Al16 1.92", "CH₃: C198–Al15 2.07, C198–Al16 2.03"], "rise_from_its_starting_place_Å": 2.44, "bader_charges_e": {"Al16": 2.46, "C190": -0.89, "C194": -0.78, "C198": -1.14, "sum over the ligands": -2.31}, "gap_eV": {"r²SCAN+rVV10": 5.38, "HSE06-D3(BJ)": 6.27}, "band_edges_from_the_vacuum_eV": {"r²SCAN+rVV10": {"highest_filled": -8.02, "lowest_empty": -2.63}, "HSE06-D3(BJ)": {"highest_filled": -8.67, "lowest_empty": -2.4}}, "dipole_e_Å": 1.12, "positions_Å": "Al15 11.11 7.32 14.85; Al16 9.85 6.41 16.97; F175 8.25 6.90 16.36; C190 10.80 8.24 16.94; H191 11.84 8.55 16.80; H192 10.15 9.10 16.79; H193 10.80 8.09 18.03; C194 9.77 5.53 18.67; H195 10.76 5.25 19.03; H196 9.31 6.16 19.44; H197 9.18 4.62 18.60; C198 10.81 5.39 15.51; H199 9.99 4.68 15.73; H200 10.93 5.11 14.45; H201 11.69 5.01 16.03"}, {"state": "CH₄", "formula": "CH₄", "bonded_neighbours_Å": {"H1": "C2 1.09"}, "bader_charges_e": {"H1": -0.01, "C2": 0.02}}, {"state": "HF", "formula": "HF", "bonded_neighbours_Å": {"H1": "F2 0.92"}, "bader_charges_e": {"H1": 0.72, "F2": -0.72}}, {"state": "the surface without its Al atom and 3 F", "formula": "Al₄₇F₁₄₁", "other_starts_relaxed_by_dft_lie_higher_by_eV": [0.11, 0.18, 0.31], "bonded_neighbours_Å": {"F100": "Al14 1.70", "F101": "Al17 1.64", "Al35": "F176 1.64, F146 1.74, F91 1.78, F103 1.85, F141 1.87", "Al15": "F174 1.64, F98 1.77, F97 1.80, F99 1.82, F137 1.84", "Al17": "F101 1.64, F60 1.76, F114 1.81, F64 1.83, F102 1.83", "Al44": "F179 1.64, F171 1.72, F166 1.77, F167 1.85, F172 1.88", "F99": "Al43 1.78, Al15 1.82", "Al43": "F170 1.73, F168 1.75, F172 1.76, F169 1.77, F99 1.78"}, "gap_eV": {"r²SCAN+rVV10": 6.02, "HSE06-D3(BJ)": 7.42}, "dipole_e_Å": 0.46, "positions_Å": "Al15 11.12 7.30 14.75; Al17 10.87 0.34 14.80; Al35 7.53 3.87 14.70; Al43 14.56 7.33 14.50; Al44 14.53 3.80 14.86; F99 12.89 7.02 15.03; F100 10.51 4.28 12.85; F101 11.01 1.89 15.33"}, {"state": "Al(CH₃)₃", "formula": "AlC₃H₉", "bonded_neighbours_Å": {"Al1": "C2 1.95, C10 1.95, C6 1.95"}, "bader_charges_e": {"Al1": 2.35, "C2": -0.75, "C6": -0.75, "C10": -0.75}, "homo_lumo_gap_eV": {"r²SCAN+rVV10": 5.76, "HSE06-D3(BJ)": 6.41}, "positions_Å": "Al1 8.61 8.16 8.60; C2 8.59 7.18 6.91; H3 7.78 6.46 6.83; H4 8.52 7.86 6.05; H5 9.53 6.63 6.78; C6 7.42 7.62 10.05; H7 7.60 6.58 10.34; H8 7.52 8.23 10.95; H9 6.37 7.66 9.74; C10 9.84 9.66 8.85; H11 9.34 10.53 9.27; H12 10.62 9.39 9.57; H13 10.35 9.97 7.93"}, {"state": "AlF₃", "formula": "AlF₃", "bonded_neighbours_Å": {"Al1": "F4 1.63, F3 1.63, F2 1.63"}, "bader_charges_e": {"Al1": 2.6, "F4": -0.87}}, {"state": "the surface without its Al atom and 3 F, with its other metal atoms free to change sites", "formula": "Al₄₇F₁₄₁", "other_starts_relaxed_by_dft_lie_higher_by_eV": [0.34, 0.46, 0.76, 0.89], "bonded_neighbours_Å": {"Al44": "F101 1.77, F100 1.78, F99 1.81, F91 1.90, F102 1.93, F142 1.97", "F102": "Al17 1.89, Al44 1.93", "F99": "Al44 1.81, Al15 1.90", "F100": "Al44 1.78, Al14 1.80", "F101": "Al44 1.77, Al35 1.84", "Al35": "F177 1.63, F175 1.81, F104 1.82, F178 1.83, F101 1.84", "Al16": "F136 1.76, F149 1.78, F105 1.80, F178 1.82, F104 1.82, F103 1.83", "Al33": "F171 1.63, F148 1.77, F147 1.80, F172 1.81, F166 1.89"}, "gap_eV": {"r²SCAN+rVV10": 6.68, "HSE06-D3(BJ)": 8.1}, "dipole_e_Å": 0.27}, {"state": "(Al(CH₃)₃)₂", "formula": "Al₂C₆H₁₈", "bonded_neighbours_Å": {"Al1": "C6 1.95, C2 1.96, C15 2.13, C10 2.13", "Al14": "C23 1.95, C19 1.95, C15 2.13, C10 2.13"}, "bader_charges_e": {"Al1": 2.39, "Al14": 2.39, "C23": -0.72}}, {"state": "AlF(CH₃)₂", "formula": "AlC₂H₆F", "bonded_neighbours_Å": {"Al1": "F2 1.66, C3 1.94, C7 1.94"}, "bader_charges_e": {"Al1": 2.41, "F2": -0.89, "C7": -0.77}}]}, "run_times": ["r²SCAN+rVV10 relaxation in our DFT code, with the learned potential PET-MAD choosing the steps, 21 runs (188 to 201 atoms): 57 to 701 s each on 16 vCPUs (AMD EPYC, AMD EPYC 9755, Intel Xeon, Intel Xeon 6975P-C).", "r²SCAN+rVV10 single point in our DFT code, with a search for lower electronic states, 21 runs (188 to 201 atoms): 75 to 295 s each on 16 vCPUs (AMD EPYC, AMD EPYC 9755, Intel Xeon, Intel Xeon 6975P-C).", "search for low forms with the learned potential PET-MAD and D3(BJ), 7 runs (188 to 201 atoms): 1,954 to 7,490 s each on 16 vCPUs (AMD EPYC, Intel Xeon).", "search for low forms with the learned potential PET-MAD and D3(BJ), 3 runs (188 to 192 atoms): 2,976 to 3,801 s each on 32 vCPUs (AMD EPYC).", "rev-vdW-DF2 single point in our DFT code, with a search for lower electronic states, 5 runs (188 to 201 atoms): 57 to 162 s each on 16 vCPUs (AMD EPYC, AMD EPYC 9755, Intel Xeon).", "RPBE single point in our DFT code, with a search for lower electronic states, 5 runs (188 to 201 atoms): 40 to 109 s each on 16 vCPUs (AMD EPYC, AMD EPYC 9755, Intel Xeon).", "HSE06-D3(BJ) single point in our DFT code, with a search for lower electronic states, 3 runs (188 to 198 atoms): 16 to 24 s each on one H200.", "ωB97M-V single point in our DFT code, with a search for lower electronic states, 3 runs (188 to 198 atoms): 45 to 52 s each on one H200.", "HSE06-D3(BJ) single point in our DFT code, with a search for lower electronic states (201 atoms): 1,420 s on 16 vCPUs (Intel Xeon).", "a run of our DFT code that needed more memory (201 atoms): 1,141 s on 16 vCPUs (AMD EPYC).", "ωB97M-V single point in our DFT code, with a search for lower electronic states (201 atoms): 1,590 s on 32 vCPUs (Intel Xeon).", "search for a molecule's low forms with the learned potential OrbMol-v2, 6 runs (2 to 25 atoms): 12 to 242 s each on 8 vCPUs (AMD EPYC).", "r²SCAN+rVV10 relaxation of a molecule in our DFT code, with the learned potential OrbMol-v2 choosing the steps, 6 runs (2 to 26 atoms): 12 to 42 s each on 16 vCPUs (AMD EPYC).", "r²SCAN+rVV10 single point of a molecule in our DFT code, with a search for lower electronic states, 6 runs (2 to 26 atoms): 29 to 67 s each on 8 vCPUs (AMD EPYC).", "rev-vdW-DF2 single point of a molecule in our DFT code, with a search for lower electronic states, 6 runs (2 to 26 atoms): 18 to 33 s each on 8 vCPUs (AMD EPYC).", "RPBE single point of a molecule in our DFT code, with a search for lower electronic states, 6 runs (2 to 26 atoms): 9 to 19 s each on 8 vCPUs (AMD EPYC).", "HSE06-D3(BJ) single point of a molecule in our DFT code, with a search for lower electronic states, 5 runs (2 to 13 atoms): 19 to 41 s each on 8 vCPUs (AMD EPYC).", "ωB97M-V single point of a molecule in our DFT code, with a search for lower electronic states, 3 runs (2 to 5 atoms): 63 to 72 s each on 8 vCPUs (AMD EPYC).", "a run of our DFT code that needed more memory, 2 runs (10 to 13 atoms): 31 to 49 s each on 8 vCPUs (AMD EPYC).", "ωB97M-V single point of a molecule in our DFT code, with a search for lower electronic states, 3 runs (10 to 26 atoms): 17 to 19 s each on one H200.", "HSE06-D3(BJ) single point in our DFT code, with a search for lower electronic states (188 atoms): 29 s on one H100.", "ωB97M-V single point in our DFT code, with a search for lower electronic states (188 atoms): 46 s on one H100.", "HSE06-D3(BJ) single point of a molecule in our DFT code, with a search for lower electronic states (26 atoms): 14 s on one H200.", "r²SCAN+rVV10 single point of the bulk crystal in our DFT code, with a search for lower electronic states (8 atoms): 4 s on 16 vCPUs (AMD EPYC).", "rev-vdW-DF2 single point of the bulk crystal in our DFT code, with a search for lower electronic states (8 atoms): 4 s on 16 vCPUs (AMD EPYC).", "RPBE single point of the bulk crystal in our DFT code, with a search for lower electronic states (8 atoms): 3 s on 16 vCPUs (AMD EPYC).", "HSE06-D3(BJ) single point of the bulk crystal in our DFT code, with a search for lower electronic states (8 atoms): 42 s on 16 vCPUs (AMD EPYC).", "ωB97M-V single point of the bulk crystal in our DFT code, with a search for lower electronic states (8 atoms): 23 s on one H200."]}